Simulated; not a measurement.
{"formula": "La2PdZnAs2O2", "space_group": "P-4m2", "property": "relaxed structure and formation energy", "method": {"name": "r²SCAN", "program": "dft", "known_error": "On compounds other than oxides and halides in our tests, it missed measured formation enthalpies by 0.06 eV per atom and volumes by 1.6% on average. Its competing phases and elements may have used one too. Put on one zero, their energies agreed within 0.13 meV per atom in nine of ten, but about one magnetic run in fifty ended in another state."}, "notes": ["A learned potential took the relaxation's first steps, and DFT finished it. No distortion of lower symmetry was looked for, except any that an order of spins or orbitals brings, so the crystal may be unstable against one.", "The hull is built from a list of measured and predicted phases of these elements, in the same method. Most of those were relaxed by a learned potential and then loosely by DFT, which in a few left the potential's cell as it was.", "In our tests the cohesive energies of 22 transition metals missed by 0.4 eV per atom on average, and a compound carries its elements' errors in proportion.", "The states at the Fermi level are averaged over about 0.1 eV.", "A label such as O1 counts that element's sites, in the structure's order.", "Our list of phases has no other structure of this formula, so none was compared."], "structure": {"cell": {"a": 4.104, "c": 8.931}, "sites": [["La", "2g", 0, 0.5, 0.3644], ["Pd", "1a", 0, 0, 0], ["Zn", "1b", 0.5, 0.5, 0], ["As", "2g", 0, 0.5, 0.8326], ["O", "1c", 0.5, 0.5, 0.5], ["O", "1d", 0, 0, 0.5]], "relaxed_in": "r²SCAN", "before_relaxation": {"source": "a calculated one from the Open Quantum Materials Database", "space_group": "P-4m2", "cell": {"a": 4.117, "c": 8.787}, "sites": [["La", "2g", 0, 0.5, 0.363], ["Pd", "1a", 0, 0, 0], ["Zn", "1b", 0.5, 0.5, 0], ["As", "2g", 0, 0.5, 0.8273], ["O", "1c", 0.5, 0.5, 0.5], ["O", "1d", 0, 0, 0.5]]}}, "values": {"formation_energy_eV_per_atom": -2.028, "energy_above_hull_meV_per_atom": 47, "cohesive_energy_eV_per_atom": 5.14, "band_gap_eV": 0.0, "states_at_fermi_level_per_eV_per_atom": 0.5, "unenhanced_sommerfeld_coefficient_mJ_per_K2_per_mol_of_atoms": 1.18, "density_g_per_cm3": 6.97, "volume_Å3_per_atom": 18.8, "magnetic_order": "none", "dimensions_of_bonding": 3, "is_polar": false, "nearest_neighbours_Å": {"La–O": 2.38, "Pd–As": 2.54, "Zn–As": 2.54}, "neighbours": {"La": "4 O at 2.38 Å and 4 As at 3.39 Å", "Pd": "4 As at 2.54 Å and 4 Zn at 2.90 Å [PdAs₄ tetrahedron]", "Zn": "4 As at 2.54 Å and 4 Pd at 2.90 Å [ZnAs₄ tetrahedron]", "As": "2 Pd at 2.54 Å, 2 Zn at 2.54 Å and 4 La at 3.39 Å", "O1": "4 La at 2.38 Å", "O2": "4 La at 2.38 Å"}, "shortest_distances_of_other_pairs_Å": {"La–La": 3.78, "La–Pd": 3.85, "La–Zn": 3.85}, "lowest_mixture_of_other_formulas": [{"formula": "LaPdAsO", "space_group": "P4/nmm", "share_of_atoms": 0.5, "formation_energy_eV_per_atom": -2.064, "structure_is_from": "Alexandria"}, {"formula": "LaZnAsO", "space_group": "P4/nmm", "share_of_atoms": 0.5, "formation_energy_eV_per_atom": -2.086, "structure_is_from": "the Materials Project"}], "energy_above_that_mixture_meV_per_atom": 47}, "notes_on_the_results": {"notes": ["Through its 4 As and 4 O, La shares faces with 4 La, edges with 4 La, 2 Pd and 2 Zn, and corners with 4 La, 4 Pd and 4 Zn. Through its 4 As, Pd shares edges with 4 La and 4 Zn, and corners with 8 La and 4 Pd (Pd–As–Pd 108°). Through its 4 As, Zn shares edges with 4 La and 4 Pd, and corners with 8 La and 4 Zn (Zn–As–Zn 108°).", "The formation energy is relative to double hcp La, fcc Pd (ferromagnetic in r²SCAN, unlike the real metal; the moments lower that metal by about 10 meV per Pd atom), hcp Zn, black As (not its usual form) and O₂ molecules.", "No lower state came from starting with parallel or opposed spins."]}, "run_times": {"relaxation_and_ground_state": ["The learned potential PET-MAD, first guess at the structure, which DFT may not use (8 atoms): 12 s on 4 vCPUs (Intel Xeon).", "r²SCAN single point, 11 runs: from 10 s (8 atoms, 200 k-points, light settings) to 33 s (16 atoms, 100 k-points, spin-polarised, light settings) on 4 vCPUs (AMD EPYC), summing to 3.6 min.", "r²SCAN single point (16 atoms, 128 k-points, spin-polarised, light settings): 18 s on 16 vCPUs (AMD EPYC).", "r²SCAN relaxation (8 atoms, 294 k-points, 6 steps): 25 s on 4 vCPUs (AMD EPYC).", "r²SCAN single point with band energies (8 atoms, 294 k-points, bands at 148 k-points): 25 s on 4 vCPUs (AMD EPYC).", "Together these used 23 vCPU-minutes."]}}